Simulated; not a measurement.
{"formula": "ZnCo2O4", "space_group": "Fd-3m", "property": "the gap and the moments in HISS, a hybrid with two range separations", "method": {"name": "a middle-range hybrid, starting from the crystal as relaxed in r²SCAN+U (U = 2.3 eV on Co)", "program": "dft", "run_in": "HISS", "in_general": "HISS has exact exchange only at middle range (Lucero et al., 2012). Spin–orbit coupling and zero-point motion are left out. Allowing for those, in our tests it usually beat HSE06 in main-group semiconductors above 1.5 eV (tetrahedral ones mostly within 0.3), copper and silver halides, and wide-gap ionic crystals, though there it stays too narrow. Narrower gaps were too wide, and transition-metal oxides' by up to 3 eV. The DFT code gives the levels and the moments, and our own scripts find the band edges among them.", "caveats": ["If this gap lies between the filled and the empty d levels of Co, a hybrid may overstate it, since in pyrite HSE06 sets such levels over 1 eV farther apart than GW does (Zhang and Jiang, 2021, Front. Chem. 9, 747972).", "The authors of HISS fitted its three parameters partly to the band gaps of a small set of solids, and this crystal may have been among them."]}, "structure": {"origin_choice": 2, "cell": {"a": 8.068}, "sites": [["Zn", "8a", 0.125, 0.125, 0.125], ["Co", "16d", 0.5, 0.5, 0.5], ["O", "32e", 0.2638, 0.2638, 0.2638]], "relaxed_in": "r²SCAN+U (U = 2.3 eV on Co)", "starting_structure": "a calculated one from the Materials Project"}, "values": {"band_gap_by_HISS_in_eV": 5.06, "excess_of_the_least_direct_gap_over_the_band_gap_by_HISS_in_eV": 0.14}, "notes_on_the_results": {"notes": ["The DFT code calculated the crystal as relaxed in r²SCAN+U, with no atom moved, in HISS, which has exact exchange only at middle range, on PBE: at most 36%, where two electrons are 0.8 Å apart, and none where they meet or are far apart.", "Band gap (HISS): 5.06 eV, indirect, from a point near k = (0.5, 0.5, 0) to X. The least direct gap is 5.20 eV, at a point near k = (0.89, 0, 0). If this gap lies between the filled and the empty d levels of Co, a hybrid may overstate it, since in pyrite HSE06 sets such levels over 1 eV farther apart than GW does (Zhang and Jiang, 2021, Front. Chem. 9, 747972). r²SCAN+U's own gap is 2.62 eV, from a point near k = (0.68, 0.68, 0) to a point near k = (0.89, 0, 0), and its least direct gap is 2.69 eV. Here k is in the reciprocal axes of the conventional cell."]}, "run_times": {"this_calculation": ["HISS single point with band energies (14 atoms, 4×4×4 k-mesh, bands at 2 k-points): 34 s on 16 vCPUs (AMD EPYC)."]}}